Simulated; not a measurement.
{"formula": "YbB4O7", "space_group": "Pmn2_1", "property": "relaxed structure and formation energy", "method": {"name": "r²SCAN", "program": "our DFT code", "known_error": "On oxides and halides in our tests, it missed measured formation enthalpies by 0.07 eV per atom and volumes by 1% on average. Its competing phases and elements may have used any of our builds. Put on one zero, their energies agreed within 0.13 meV per atom in nine of ten, but about one magnetic run in fifty ended in another state."}, "notes": ["A learned potential took the relaxation's first steps, and DFT finished it. No distortion of lower symmetry was looked for, except any that an order of spins or orbitals brings, so the crystal may be unstable against one.", "The values with spin–orbit coupling rest on a further run, with no atom moved. All the others leave it out. In our tests on six compounds, our DFT code and VASP differed by 0.01 eV per atom on average in the coupling's effect on the formation energy.", "The hull is built from a list of measured and predicted phases of these elements, in the same method. Most of those were relaxed by a learned potential and then loosely by DFT, which in a few left the potential's cell as it was.", "A label such as B1 counts that element's sites, in the structure's order.", "The formation energy is relative to fcc Yb, α-rhombohedral B and O₂ molecules.", "Our list of phases has no other structure of this formula, so none was compared.", "The relaxed crystal is itself among the listed phases, one from the Materials Project.", "r²SCAN binds trivalent Yb too weakly, by about 0.6 eV for each Yb atom beyond its usual error, and divalent YbCl₂ by 0.4, in our tests against measurement.", "With spin–orbit coupling a gap in r²SCAN is usually too narrow, so it needn't be nearer the real one than the gap without."], "values": {"formation_energy_eV_per_atom": -2.756, "energy_above_hull_meV_per_atom": 0, "cohesive_energy_eV_per_atom": 6.65, "band_gap_eV": 2.29, "gap_is_direct": true, "least_direct_gap_eV": 2.29, "density_g_per_cm3": 5.6, "volume_Å3_per_atom": 8.12, "magnetic_order": "none", "formation_energy_with_spin_orbit_eV_per_atom": -2.744, "band_gap_with_spin_orbit_eV": 1.69, "least_direct_gap_with_spin_orbit_eV": 1.69, "dimensions_of_bonding": 3, "is_polar": true, "nearest_neighbours_Å": {"B–O": 1.42, "Yb–O": 2.45}, "neighbours": {"Yb": "15 O at 2.45 to 3.17 Å [1 more O at 3.56 Å]", "B1 and B2": "4 O at 1.42 to 1.54 Å", "O1": "2 B at 1.44 Å (125° apart) and 1 Yb at 2.51 Å", "O2": "2 B at 1.42 and 1.45 Å (122° apart) and 2 Yb at 2.60 and 2.75 Å", "O3": "2 B at 1.43 and 1.45 Å (126° apart) and 2 Yb at 2.45 and 2.85 Å", "O4": "3 B (1 at 1.52 and 2 at 1.54 Å) and 1 Yb at 3.00 Å"}, "shortest_distances_of_other_pairs_Å": {"Yb–B": 3.12}, "lowest_mixture_of_other_formulas": [{"formula": "B2O3", "space_group": "P3_121", "share_of_atoms": 0.547, "formation_energy_eV_per_atom": -2.544, "structure_is_from": "the Materials Project"}, {"formula": "YbBO3", "space_group": "C2/c", "share_of_atoms": 0.417, "formation_energy_eV_per_atom": -3.151, "structure_is_by_analogy": true}, {"formula": "B6O", "space_group": "R-3m", "share_of_atoms": 0.036, "formation_energy_eV_per_atom": -0.753, "structure_is_from": "the Materials Project"}], "energy_above_that_mixture_meV_per_atom": -25}, "structure": {"cell": {"a": 10.601, "b": 4.377, "c": 4.199}, "sites": [["Yb", "2a", 0, 0.2024, 0], ["B", "4b", 0.1207, 0.6734, 0.4838], ["B", "4b", 0.2492, 0.822, 0.0067], ["O", "2a", 0, 0.782, 0.5935], ["O", "4b", 0.1339, 0.723, 0.1438], ["O", "4b", 0.1384, 0.353, 0.56], ["O", "4b", 0.2248, 0.8636, 0.6478]], "relaxed_in": "r²SCAN", "before_relaxation": {"source": "a calculated one from the Alexandria database", "space_group": "Pmn2_1", "cell": {"a": 10.743, "b": 4.427, "c": 4.246}, "sites": [["Yb", "2a", 0, 0.2002, 0], ["B", "4b", 0.1208, 0.6735, 0.492], ["B", "4b", 0.2491, 0.8227, 0.0163], ["O", "2a", 0, 0.7769, 0.6016], ["O", "4b", 0.1343, 0.7269, 0.1543], ["O", "4b", 0.1396, 0.3543, 0.5663], ["O", "4b", 0.2231, 0.8655, 0.6585]]}}, "notes_on_the_results": {"notes": ["Through its 15 O, Yb shares faces with 4 Yb and 2 B, edges with 12 B, and corners with 6 Yb and 4 B. Through its 4 O, B1 shares edges with 4 Yb, and corners with 1 Yb and 5 B (B–O–B 116 to 126°). Through its 4 O, B2 shares a face with 1 Yb, edges with 2 Yb, and corners with 1 Yb and 6 B (B–O–B 116 to 126°).", "No moments survive from a start with parallel spins.", "The band gap is direct, at Γ. r²SCAN puts ytterbium's filled 4f states too high, so the real gap may be much wider than r²SCAN's."]}, "run_times": {"relaxation_and_ground_state": ["The learned potential PET-MAD, first guess at the structure, which DFT may not use (24 atoms): 26 s on 4 vCPUs (AMD EPYC).", "Our DFT code, r²SCAN single point, 3 runs (24 atoms): from 18 s (32 k-points) to 76 s (196 k-points) on 4 vCPUs (Intel Xeon), summing to 2.4 min.", "Our DFT code, r²SCAN relaxation (24 atoms, 60 k-points, 6 steps): 11 s on 16 vCPUs (Intel Xeon).", "Our DFT code, r²SCAN single point with band energies (24 atoms, 60 k-points, bands at 84 k-points): 20 s on 16 vCPUs (Intel Xeon).", "Our DFT code, r²SCAN single point with band energies (24 atoms, 60 k-points, bands at 14 k-points): 11 s on 4 vCPUs (AMD EPYC).", "Our DFT code, r²SCAN+SOC single point with band energies, 2 runs (24 atoms, 32 k-points): 29 s (with a search for the band edges over many further k-points) and 35 s (bands at 13 k-points) on 16 vCPUs (Intel Xeon).", "Together these used 37 vCPU-minutes."]}}